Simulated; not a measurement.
{"formula": "AlB2", "space_group": "P6/mmm", "property": "core-level binding energy in X-ray photoemission", "of": {"line": "Al 2p3/2"}, "method": {"name": "HSE06 without the valence electrons' spin–orbit coupling, with a core electron lifted to the Fermi level on one atom in a supercell of 81 atoms, and the valence electrons relaxed (ΔSCF)", "program": "dft", "known_error": "In our tests without moments, this calculation in HSE06 missed 25 measured lines of B to Ti by 0.45 eV on average, mostly on the low side."}, "notes": ["The energies are the calculation's own, with no measured line to set their scale. In the supercell, the DFT code's search for a lower state of the electrons was off. Satellites, vibrations and surfaces are left out."], "structure": {"cell": {"a": 2.993, "c": 3.269}, "sites": [["Al", "1a", 0, 0, 0], ["B", "2d", "1/3", "2/3", 0.5]], "relaxed_in": "r²SCAN", "starting_structure": "a calculated one from the Materials Project"}, "values": {"binding_energy_from_the_fermi_level_eV": 74.22, "counted_from": "the Fermi level"}, "ground_state": {"method": "r²SCAN", "program": "dft", "energy_above_hull_meV_per_atom": 18, "magnetic_order": "none"}, "notes_on_the_results": {"notes": ["The same calculation in plain r²SCAN gives 75.77 eV. Part of that difference is the core's own, and alike in all of the element's crystals.", "The energies include −0.10 eV, by which a finer search of the k-points moves their zero in the ground state's own functional."]}, "run_times": {"this_property": ["HSE06 single point (3 atoms, 12×12×12 k-mesh): 19 s on 16 vCPUs (Intel Xeon).", "HSE06 ΔSCF core-level binding energy from a ground state and a spin-polarised core-hole run (81 atoms, 4×4×4 k-mesh): 6.1 min on 32 vCPUs (AMD EPYC).", "r²SCAN single point (3 atoms, 12×12×12 k-mesh): 3 s on 4 vCPUs (Intel Xeon).", "r²SCAN ΔSCF core-level binding energy from a ground state and a spin-polarised core-hole run (81 atoms, 4×4×4 k-mesh): 75 s on 16 vCPUs (Intel Xeon).", "Together these used 3.7 vCPU-hours."]}}